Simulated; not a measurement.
{"material": "amorphous SiO₂/largely crystalline HfO₂ with an oxide layer of 75% Ba and 25% Sc", "family": "dipole layers between amorphous silica and largely crystalline hafnia", "design": {"dopant": "Ba", "codopant": "Sc", "share": 25}, "added_cations_1e14_per_cm2": {"Ba": 5.44, "Sc": 1.81}, "method": "Learned potentials made this structure. NEP89 quenched the two films, and PET-MAD relaxed them, and then, with every mass set to 25 u, melted the middle of the stack at 5000 K, held it at 3200 K for 4.5 ps, cooled it to 1400 K in 9 ps and then to 100 K, and relaxed it. r²SCAN at 500 eV (PAW, Γ point, dipole correction) then relaxed it for up to 12 steps, towards 0.12 eV/Å. Atoms tagged 0 stayed where the potentials put them, and those tagged 2 moved as one body. The undoped stacks' and crystalline oxides' values were calculated beforehand in the DFT code, with the same PAW files. A threshold shift is the vacuum step of a blank, which is the same stack with a layer of HfO₂, less this stack's.", "check_against_measurements": "This method missed its check: for six elements, differences between mean shifts were 0.32 V off, where 0.25 was allowed and predicting no change gives 0.44. That supports a large change's direction, and not its size. The other quantities are unchecked. No measured shift was compared for Ba. Measured with Sc alone, in other stacks: −0.05 V for a whole film of its oxide, with fixed charge taken out (Adachi et al., ECS Transactions 11(4), 157, 2007).", "limits": "There is no silicon channel, gate metal or fixed charge, and the layer was put at the interface by hand. The potentials have no explicit long-range electrostatics. PET-MAD's energies favour large dipoles more than r²SCAN's do, so it probably exaggerates differences between layers. The slab's free faces can set its gap. The melt's height is fixed by an assumed volume for each oxide, which the added thickness mostly repeats.", "note": "This is one small glass. Its step scatters from glass to glass by 0.6 to 1.2 V, depending on the layer, so only the mean of many is a prediction. A state's shares are as the DFT code divides it among the atoms, and another division would give other shares.", "zero_of_the_shifts": "The blank only adds HfO₂ to HfO₂, which should shift nothing, yet its vacuum step lies 0.26 ± 0.05 V from that of the stack with no layer, for an unknown cause. So the zero of these shifts is unsure by about that much, and those from the blank were mostly more negative than the measured ones.", "threshold_shift_of_all_cells_V": {"mean": -1.13, "standard_error": 0.088, "cells": 126, "mean_from_the_stack_with_no_layer": -0.873}, "r2SCAN": {"vacuum_step_hafnia_less_silica_eV": 0.446, "slab_gap_eV": 3.405, "highest_filled_state_shares": {"O": 0.95, "Si": 0.0, "Hf": 0.05, "Ba": 0.0, "Sc": 0.0}, "lowest_empty_state_shares": {"O": 0.66, "Si": 0.29, "Hf": 0.0, "Ba": 0.05, "Sc": 0.0}, "threshold_shift_V": -1.472, "largest_force_left_eV_per_angstrom": 0.063, "dopants": {"Ba": {"effective_coordination_number": 5.15, "oxygen_bond_angstrom": 2.68, "share_of_its_oxygens_on_Si": 0.57, "share_of_its_oxygens_on_Hf": 0.48}, "Sc": {"effective_coordination_number": 4.2, "oxygen_bond_angstrom": 2.051, "share_of_its_oxygens_on_Si": 0.25, "share_of_its_oxygens_on_Hf": 0.62}}, "Si_O_Si_bridges": 42, "oxygens_on_one_Si": 11, "O_O_bonds": 0}, "structure_from_the_learned_potentials": {"cell_angstrom": [10.5, 10.5, 30.0], "elements": "O Si O Si O O O O O O Si O Si O O O O Si O Si O O O Si O O Si O O O O Si Si Si O O Si O Si O O O O O O O Si Si Si O Si O Si Si O Si O O O O Si O Si Si O O O O O O Si O O Hf O O O O O O O Hf O O Hf O O Hf Hf Hf Hf O O O O O Hf O O O O O Hf O Hf Hf Hf O Hf O Hf Hf O O O Hf O Hf Hf O O O O Hf O O O O O O Hf O O Hf O O Hf O O Hf Hf O O O O Ba O Ba O O Ba Sc Ba Sc O Ba O Ba O O O", "tags": "10001100010110110101101110011001111100011100111000100111100001000000010011211212221112221112221121211221212112211211211221221222211222112112221111111111111111111", "positions_angstrom": [[1.599, 9.097, 12.443], [8.499, 0.38, 6.683], [6.005, 5.307, 8.275], [9.253, 5.872, 7.218], [9.608, 0.847, 11.161], [7.335, 3.806, 9.57], [2.183, 1.842, 8.463], [8.112, 10.235, 8.126], [0.698, 2.908, 6.543], [6.12, 9.198, 9.804], [9.8, 2.844, 7.39], [0.066, 8.1, 10.448], [2.218, 1.42, 10.064], [5.594, 0.103, 7.656], [4.701, 4.956, 12.992], [1.297, 2.477, 11.012], [1.512, 9.627, 8.132], [6.448, 8.143, 11.053], [10.091, 1.973, 8.727], [9.296, 7.165, 10.079], [4.925, 4.21, 10.488], [7.318, 10.379, 5.671], [7.304, 1.148, 9.807], [5.544, 5.178, 11.707], [8.048, 7.864, 10.842], [7.854, 5.862, 6.385], [1.434, 7.113, 6.368], [8.861, 8.322, 16.782], [2.649, 8.361, 10.124], [1.994, 0.681, 6.103], [9.397, 4.352, 7.756], [9.647, 6.934, 17.158], [10.396, 2.196, 11.772], [1.429, 9.482, 14.051], [6.942, 6.394, 15.108], [1.348, 0.066, 10.358], [5.011, 2.874, 6.468], [5.503, 6.865, 6.167], [4.252, 7.87, 6.175], [9.301, 5.617, 10.645], [2.667, 10.483, 14.404], [3.656, 1.31, 10.714], [9.069, 6.907, 8.481], [4.816, 9.271, 5.459], [1.694, 8.0, 14.684], [5.68, 6.689, 11.036], [8.218, 4.437, 10.746], [2.5, 8.381, 8.524], [2.096, 2.129, 6.859], [8.59, 2.023, 6.66], [1.343, 9.05, 10.873], [5.71, 4.23, 5.887], [5.738, 3.947, 9.151], [0.87, 6.565, 14.715], [10.005, 6.557, 13.869], [8.888, 1.598, 9.9], [9.142, 3.061, 10.888], [1.685, 7.072, 7.988], [0.053, 6.23, 6.25], [9.991, 10.393, 6.377], [1.025, 9.971, 6.602], [7.173, 4.71, 11.959], [6.66, 10.376, 8.838], [6.28, 5.552, 6.674], [3.852, 8.416, 7.642], [5.303, 1.534, 5.586], [3.381, 3.003, 6.434], [5.571, 2.79, 8.012], [1.128, 8.597, 5.774], [10.341, 2.659, 13.25], [5.718, 0.02, 6.033], [2.946, 6.941, 5.683], [0.897, 2.206, 16.108], [8.051, 9.073, 18.592], [6.439, 9.236, 22.721], [6.754, 3.684, 16.321], [1.284, 0.248, 20.694], [6.436, 3.99, 22.722], [8.688, 5.648, 17.268], [8.189, 3.664, 24.533], [8.188, 8.915, 24.534], [4.686, 5.104, 23.016], [1.257, 9.917, 16.964], [9.855, 10.085, 18.88], [9.902, 1.019, 20.355], [9.937, 9.238, 22.717], [1.195, 1.221, 24.48], [8.187, 10.353, 23.007], [6.63, 5.633, 16.919], [3.157, 1.115, 20.311], [6.524, 1.766, 16.914], [9.94, 1.263, 22.526], [4.689, 1.221, 24.48], [2.935, 3.991, 22.723], [9.894, 2.58, 19.39], [6.623, 7.556, 18.234], [4.689, 10.352, 23.008], [4.771, 10.425, 20.85], [1.186, 3.662, 24.541], [10.291, 7.305, 18.596], [4.691, 6.302, 16.848], [6.438, 6.514, 22.531], [2.937, 7.768, 24.112], [8.276, 5.473, 20.885], [2.937, 2.515, 24.108], [4.581, 3.879, 19.471], [9.938, 2.517, 24.108], [1.033, 5.39, 20.822], [1.345, 9.193, 18.889], [1.183, 8.915, 24.535], [1.188, 5.102, 23.015], [9.952, 6.693, 20.53], [6.679, 10.497, 18.531], [2.94, 1.268, 22.52], [8.077, 0.318, 20.858], [2.833, 6.592, 20.338], [4.683, 3.662, 24.536], [6.496, 6.531, 20.296], [4.53, 7.914, 17.962], [9.941, 3.987, 22.722], [8.18, 1.225, 24.478], [4.72, 2.454, 20.888], [1.194, 6.474, 24.484], [1.186, 10.354, 23.007], [6.179, 5.09, 18.927], [2.942, 6.518, 22.528], [2.936, 9.242, 22.726], [9.937, 6.513, 22.531], [8.189, 6.473, 24.486], [3.108, 10.269, 18.748], [6.26, 1.121, 20.329], [6.436, 1.264, 22.522], [4.689, 8.911, 24.534], [6.438, 7.765, 24.112], [4.361, 9.086, 16.398], [8.239, 0.994, 16.243], [9.938, 7.77, 24.11], [3.091, 5.146, 19.018], [4.699, 7.594, 20.045], [6.436, 2.516, 24.106], [8.19, 5.103, 23.013], [4.688, 6.471, 24.49], [1.163, 7.976, 20.619], [4.714, 5.268, 20.986], [3.009, 2.526, 18.967], [2.314, 3.04, 14.191], [10.475, 10.07, 14.394], [8.277, 8.456, 14.188], [8.158, 7.966, 20.268], [6.046, 2.436, 18.768], [0.98, 4.0, 18.076], [10.291, 0.632, 16.198], [4.669, 0.42, 12.732], [3.227, 0.144, 16.566], [6.136, 8.856, 12.448], [4.278, 7.003, 14.456], [0.41, 6.42, 16.292], [8.624, 4.343, 14.536], [4.809, 1.367, 15.998], [2.584, 7.64, 18.496], [1.962, 5.43, 14.468]]}, "structure_after_r2SCAN": {"cell_angstrom": [10.5, 10.5, 30.0], "elements": "O Si O Si O O O O O O Si O Si O O O O Si O Si O O O Si O O Si O O O O Si Si Si O O Si O Si O O O O O O O Si Si Si O Si O Si Si O Si O O O O Si O Si Si O O O O O O Si O O Hf O O O O O O O Hf O O Hf O O Hf Hf Hf Hf O O O O O Hf O O O O O Hf O Hf Hf Hf O Hf O Hf Hf O O O Hf O Hf Hf O O O O Hf O O O O O O Hf O O Hf O O Hf O O Hf Hf O O O O Ba O Ba O O Ba Sc Ba Sc O Ba O Ba O O O", "tags": "10001100010110110101101110011001111100011100111000100111100001000000010011211212221112221112221121211221212112211211211221221222211222112112221111111111111111111", "positions_angstrom": [[1.679, 9.113, 12.436], [8.499, 0.38, 6.683], [6.005, 5.307, 8.275], [9.253, 5.872, 7.218], [9.632, 0.886, 11.178], [7.333, 3.794, 9.564], [2.183, 1.842, 8.463], [8.112, 10.235, 8.126], [0.698, 2.908, 6.543], [6.114, 9.172, 9.747], [9.8, 2.844, 7.39], [0.088, 8.13, 10.428], [2.27, 1.432, 10.074], [5.594, 0.103, 7.656], [4.719, 4.969, 13.004], [1.328, 2.504, 10.969], [1.512, 9.627, 8.132], [6.458, 8.205, 11.055], [10.091, 1.973, 8.727], [9.31, 7.193, 10.09], [4.936, 4.262, 10.484], [7.318, 10.379, 5.671], [7.319, 1.141, 9.808], [5.568, 5.208, 11.725], [8.056, 7.918, 10.812], [7.854, 5.862, 6.385], [1.434, 7.113, 6.368], [9.042, 8.485, 16.576], [2.662, 8.352, 10.114], [1.994, 0.681, 6.103], [9.397, 4.352, 7.756], [9.752, 7.054, 16.919], [10.436, 2.25, 11.75], [1.523, 9.738, 13.974], [7.07, 6.667, 14.851], [1.391, 0.079, 10.354], [5.011, 2.874, 6.468], [5.503, 6.865, 6.167], [4.252, 7.87, 6.175], [9.293, 5.639, 10.632], [2.777, 10.742, 14.233], [3.715, 1.361, 10.708], [9.069, 6.907, 8.481], [4.816, 9.271, 5.459], [1.693, 8.325, 14.777], [5.699, 6.747, 11.11], [8.219, 4.45, 10.734], [2.5, 8.381, 8.524], [2.096, 2.129, 6.859], [8.59, 2.023, 6.66], [1.378, 9.064, 10.881], [5.71, 4.23, 5.887], [5.738, 3.947, 9.151], [0.934, 6.892, 14.426], [10.115, 6.998, 13.53], [8.9, 1.615, 9.911], [9.159, 3.086, 10.847], [1.685, 7.072, 7.988], [0.053, 6.23, 6.25], [9.991, 10.393, 6.377], [1.025, 9.971, 6.602], [7.176, 4.711, 11.941], [6.66, 10.376, 8.838], [6.28, 5.552, 6.674], [3.852, 8.416, 7.642], [5.303, 1.534, 5.586], [3.381, 3.003, 6.434], [5.571, 2.79, 8.012], [1.128, 8.597, 5.774], [10.389, 2.831, 13.178], [5.718, 0.02, 6.033], [2.946, 6.941, 5.683], [0.856, 2.757, 15.807], [8.17, 9.272, 18.335], [6.606, 9.433, 22.434], [6.828, 3.944, 16.042], [1.475, 0.444, 20.358], [6.603, 4.186, 22.436], [8.719, 5.841, 17.092], [8.356, 3.86, 24.247], [8.355, 9.112, 24.248], [4.853, 5.3, 22.729], [1.41, 10.424, 16.789], [10.006, 10.149, 18.674], [10.056, 1.149, 20.074], [10.104, 9.434, 22.431], [1.362, 1.418, 24.194], [8.354, 10.549, 22.721], [6.678, 5.903, 16.631], [3.352, 1.281, 20.012], [6.667, 2.038, 16.636], [10.107, 1.46, 22.24], [4.856, 1.418, 24.194], [3.102, 4.187, 22.436], [9.972, 2.629, 18.993], [6.724, 7.802, 17.96], [4.856, 10.548, 22.722], [4.973, 10.627, 20.554], [1.353, 3.858, 24.254], [10.548, 7.335, 18.291], [4.773, 6.614, 16.598], [6.605, 6.71, 22.245], [3.104, 7.964, 23.826], [8.432, 5.659, 20.593], [3.104, 2.711, 23.821], [4.735, 4.071, 19.187], [10.105, 2.714, 23.822], [1.192, 5.582, 20.545], [1.514, 9.39, 18.612], [1.35, 9.111, 24.248], [1.354, 5.299, 22.729], [10.099, 6.892, 20.254], [6.846, 10.741, 18.222], [3.107, 1.464, 22.234], [8.225, 0.466, 20.567], [2.98, 6.785, 20.054], [4.85, 3.858, 24.25], [6.636, 6.706, 20.02], [4.651, 8.246, 17.73], [10.108, 4.183, 22.435], [8.348, 1.421, 24.192], [4.861, 2.651, 20.603], [1.361, 6.671, 24.198], [1.353, 10.55, 22.721], [6.298, 5.306, 18.632], [3.109, 6.714, 22.242], [3.103, 9.438, 22.439], [10.104, 6.71, 22.244], [8.356, 6.67, 24.2], [3.382, 10.346, 18.479], [6.439, 1.346, 20.052], [6.603, 1.461, 22.236], [4.856, 9.108, 24.248], [6.606, 7.962, 23.826], [4.508, 9.359, 16.093], [8.372, 1.334, 15.894], [10.105, 7.966, 23.824], [3.236, 5.32, 18.752], [4.829, 7.793, 19.784], [6.603, 2.713, 23.819], [8.356, 5.3, 22.727], [4.855, 6.667, 24.204], [1.31, 8.191, 20.334], [4.883, 5.456, 20.697], [3.207, 2.641, 18.603], [2.455, 3.446, 13.933], [10.599, 10.435, 14.194], [8.38, 8.766, 14.03], [8.32, 8.129, 19.968], [6.223, 2.669, 18.496], [1.084, 4.239, 17.936], [10.427, 1.086, 15.938], [4.901, 0.739, 12.863], [3.412, 0.43, 16.374], [6.154, 9.014, 12.392], [4.36, 7.312, 14.209], [0.359, 6.406, 15.908], [8.957, 4.568, 14.572], [4.986, 1.611, 15.656], [2.719, 7.826, 18.197], [2.062, 5.852, 14.004]]}, "run_times": ["melt and quench of 2 cells with the learned potential PET-MAD, 64 runs (161 atoms): 2,143 to 4,355 s each on 4 vCPUs (AMD EPYC, Intel Xeon).", "r²SCAN relaxation, 127 runs (161 atoms): 105 to 1,159 s each on 16 vCPUs (AMD EPYC, Intel Xeon).", "HSE06 single point, 4 runs (161 atoms): 403 to 1,160 s each on 16 vCPUs (AMD EPYC, Intel Xeon)."]}